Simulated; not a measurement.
{"material": "Fd-3m YPt₂(100) on Cmcm ZrSi(010)", "family": "joints between two conductors", "design": {"substrate": "ZrSi", "film": "YPt2", "fit": 1}, "method": "One abrupt interface between two stoichiometric slabs in vacuum, at 0 K, with the film strained to the substrate. Indices are on the axes of each space group's standard setting. Each crystal was relaxed beforehand in r²SCAN+rVV10 in VASP. The learned potential PET-MAD ranked its faces and endings, and with D3 chose the arrangement, and but for magnetic metals and some other magnets set the film's thinning and inner displacements and each slab's far face, which DFT holds as they are. r²SCAN+rVV10 in our DFT code (PAW, 480 eV, dipole correction) relaxed up to 6 Å on each side of the interface, and the same atoms of each slab alone, for up to three pairs of endings. The values are those of the pair with the highest work of separation less the cost of its two cuts, which is the potential's less what the bare slabs gain in DFT.", "check_against_measurements": {"summary": "The works were compared with published values for 30 pairs. The 6 pairs of solid elements, whose values rest on estimated surface energies, were 0.27 J/m² off (root mean square), but the 24 of a metal on a carbide, nitride or boride, mostly measured as liquid drops and then raised by 28% (the median by which the solid metals' calculated surface energies exceed their liquids' measured surface tensions), were 1.3 J/m² too high on average, and their differences hardly beat predicting none (1.15 against 1.26 J/m²). The work functions of 41 faces, nearly all of elements, were 0.31 eV off, and 0.11 eV too low on average. Works between other compounds, and the distance, are unchecked. About a fifth of the library was added after this comparison: most of its magnets, ordered alloys and semimetals, every crystal of over 24 atoms, and those with Pr, Nd or a noble gas.", "properties": {"work of separation": {"bar": "missed, with an error in a change of 1.18 J/m², against a bar of 0.45 and 1.44 for predicting no change", "least_change_taken_as_resolved": "1.45 J/m²"}, "contact potential": {"bar": "missed, with an error in a change of 0.41 eV, against a bar of 0.30 and 0.82 for predicting no change", "least_change_taken_as_resolved": "0.45 eV"}}}, "warnings": ["Nothing tests how far the two crystals would react in time, or whether this interface could be grown. Other faces, endings or oxygen contents can give very different values."], "substrate": {"formula": "ZrSi", "space_group": "Cmcm", "lattice_lengths_A": [3.763, 9.933, 3.751], "face": "(010)", "cells_in_the_ending": 1, "outer_planes_before_relaxing": "Si, Zr at 0.7 Å, Zr at 2.7 Å", "on_the_relaxed_bare_face": "each element's outermost atom lies at a depth of 0.0 Å for Si and 0.6 Å for Zr", "bare_work_function_eV": 4.55}, "film": {"formula": "YPt2", "space_group": "Fd-3m", "lattice_lengths_A": [7.633, 7.633, 7.633], "face": "(100)", "cells_in_the_ending": 1, "outer_planes_before_relaxing": "Pt₂, Y at 1.0 Å, Pt₂ at 1.9 Å, Y at 2.9 Å", "on_the_relaxed_bare_face": "each element's outermost atom lies at a depth of 0.0 Å for Pt and 0.7 Å for Y", "note": "The lattice lengths are the unstrained crystal's, and the bare levels the strained film's.", "bare_work_function_eV": 4.48}, "fit": "1 cell of YPt₂(100) on 2 of ZrSi(010), with [01-1] along [101], in 28.2 Å² and 45 atoms; the film is strained by −1.4% and −1.7% in the plane and +1.8% along its normal", "values": {"work_of_separation_J_per_m2": 3.72, "shortest_distance_across_A": 2.47, "contact_potential_eV": -0.07}, "standard_errors": {}, "definitions": {"work_of_separation_J_per_m2": "The energy to part the interface into two relaxed slabs, with the film still strained.", "shortest_distance_across_A": "The shortest distance between an atom of the substrate and one of the film.", "contact_potential_eV": "The film's work function less the substrate's, on the bare faces that join."}, "search": ["the learned potential PET-MAD, with D3's dispersion, relaxed 30 placings of 3 pairs of endings, and has a work of separation of 3.82 J/m² for this one", "ZrSi ends, before relaxing and in one cell of its face, in Si, Zr at 0.7 Å, Zr at 2.7 Å", "YPt₂ ends, before relaxing and in one cell of its face, in Pt₂, Y at 1.0 Å, Pt₂ at 1.9 Å, Y at 2.9 Å"], "other_endings": ["in the same DFT with YPt₂ ending in Pt, Y at 1.0 Å, Pt₂ at 1.9 Å, Y at 2.9 Å (the cut goes through a plane of Pt₂, and leaves it partly filled, with Pt), which ranks 0.87 J/m² behind: contact potential −0.62 eV and work of separation 2.78 J/m², with a bare work function of 3.93 eV for YPt₂ and Pt–Si nearest across (its joined cell's furthest atom, of Pt, moved 0.53 Å)", "in the same DFT with YPt₂ ending in Y, Pt₂ at 1.0 Å, Y at 1.9 Å, Pt₂ at 2.9 Å, which ranks 1.06 J/m² behind: contact potential −1.37 eV and work of separation 2.67 J/m², with a bare work function of 3.18 eV for YPt₂ and Pt–Si nearest across (its joined cell's furthest atom, of Y, moved 0.61 Å)"], "bonding": "shortest distance across 2.47 Å (Pt–Si, the film's atom first); contacts within 1.17 times their covalent radii and 0.7 Å of both atoms' shortest: Pt–Si 14.2 per nm² at 2.47–2.51 Å, Y–Si 3.5 per nm² at 2.88 Å, Pt–Zr 14.2 per nm² at 2.94–3.00 Å, Y–Zr 3.5 per nm² at 3.40 Å", "structure": {"cell_A": [[3.751, 3.763, 0.0], [-3.751, 3.763, 0.0], [0.0, 0.0, 40.32]], "symbols": "Si Zr Zr Si Si Zr Zr Si Si Zr Zr Si Si Zr Zr Si Si Zr Zr Si Si Zr Zr Si Y Pt Pt Y Pt Pt Y Pt Pt Y Pt Pt Y Pt Pt Y Pt Pt Y Pt Pt", "substrate_atoms": 24, "positions_from_the_learned_potential_A": [[-2.81, 3.76, 6.56], [-0.94, 5.64, 7.07], [-2.81, 3.76, 9.26], [-0.94, 5.65, 9.86], [0.94, 1.88, 11.42], [-0.94, 3.76, 12.09], [0.94, 1.88, 14.17], [-0.94, 3.76, 14.84], [-2.81, 3.76, 16.39], [-0.94, 5.65, 17.03], [-2.79, 3.75, 19.16], [-0.95, 5.67, 19.75], [0.94, 3.76, 6.56], [-0.94, 1.88, 7.07], [0.94, 3.76, 9.26], [-0.94, 1.88, 9.86], [0.94, 5.64, 11.42], [2.81, 3.76, 12.09], [0.94, 5.64, 14.17], [2.81, 3.76, 14.84], [0.93, 3.77, 16.37], [-0.93, 1.88, 17.05], [0.92, 3.79, 19.1], [-0.97, 1.92, 19.84], [0.03, 0.9, 33.76], [0.92, 5.56, 32.97], [-0.85, 3.76, 32.98], [1.9, 2.79, 31.88], [-2.78, 3.74, 31.09], [-0.92, 1.86, 31.06], [0.04, 4.67, 30.04], [0.97, 1.85, 29.13], [2.86, 3.73, 29.12], [-1.84, 2.79, 28.17], [0.98, 3.73, 27.2], [-0.9, 5.61, 27.2], [0.02, 0.89, 26.2], [0.91, 5.54, 25.22], [-0.96, 3.67, 25.34], [1.91, 2.76, 24.27], [-2.77, 3.72, 23.37], [-0.88, 1.83, 23.41], [0.04, 4.66, 22.24], [0.94, 1.89, 21.4], [2.81, 3.78, 21.39]], "relaxed_positions_A": [[-2.81, 3.76, 6.56], [-0.94, 5.64, 7.07], [-2.81, 3.76, 9.26], [-0.94, 5.65, 9.86], [0.94, 1.88, 11.42], [-0.94, 3.76, 12.09], [0.94, 1.88, 14.17], [-0.94, 3.76, 14.84], [-2.81, 3.76, 16.42], [-0.95, 5.65, 17.04], [-2.79, 3.75, 19.19], [-0.94, 5.66, 19.78], [0.94, 3.76, 6.56], [-0.94, 1.88, 7.07], [0.94, 3.76, 9.26], [-0.94, 1.88, 9.86], [0.94, 5.64, 11.42], [2.81, 3.76, 12.09], [0.94, 5.64, 14.17], [2.81, 3.76, 14.84], [0.93, 3.77, 16.4], [-0.93, 1.87, 17.08], [0.92, 3.77, 19.13], [-0.97, 1.91, 19.89], [0.04, 0.9, 33.81], [0.93, 5.56, 33.02], [-0.84, 3.76, 33.03], [1.91, 2.79, 31.93], [-2.78, 3.74, 31.14], [-0.91, 1.86, 31.11], [0.05, 4.67, 30.09], [0.98, 1.85, 29.18], [2.87, 3.73, 29.17], [-1.83, 2.79, 28.22], [0.99, 3.73, 27.25], [-0.89, 5.61, 27.25], [0.04, 0.88, 26.24], [0.93, 5.55, 25.26], [-0.95, 3.67, 25.38], [1.93, 2.76, 24.29], [-2.73, 3.7, 23.38], [-0.84, 1.81, 23.47], [0.05, 4.66, 22.29], [0.95, 1.87, 21.44], [2.82, 3.76, 21.46]], "largest_force_eV_per_A": 0.015}, "run_times": ["structure search with the learned potential PET-MAD and D3 (45 atoms): 130 s on 16 vCPUs (AMD EPYC).", "r²SCAN+rVV10 relaxation of a slab in our DFT code, 7 runs (21 to 45 atoms): 45 to 131 s each on 16 vCPUs (AMD EPYC).", "r²SCAN+rVV10 single point of a slab in our DFT code, 7 runs (21 to 45 atoms): 16 to 91 s each on 16 vCPUs (AMD EPYC, Intel Xeon)."]}